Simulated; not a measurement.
{"material": "amorphous SiO₂/largely crystalline HfO₂ with an oxide layer of 75% Po and 25% In", "family": "dipole layers between amorphous silica and largely crystalline hafnia", "design": {"dopant": "Po", "codopant": "In", "share": 25}, "added_cations_1e14_per_cm2": {"In": 1.81, "Po": 5.44}, "method": "Learned potentials made this structure. NEP89 quenched the two films, and PET-MAD relaxed them, and then, with every mass set to 25 u, melted the middle of the stack at 5000 K, held it at 3200 K for 4.5 ps, cooled it to 1400 K in 9 ps and then to 100 K, and relaxed it. r²SCAN at 500 eV (PAW, Γ point, dipole correction) then relaxed it for up to 12 steps, towards 0.12 eV/Å. Atoms tagged 0 stayed where the potentials put them, and those tagged 2 moved as one body. The undoped stacks' and crystalline oxides' values were calculated beforehand in the DFT code, with the same PAW files. A threshold shift is the vacuum step of a blank, which is the same stack with a layer of HfO₂, less this stack's.", "check_against_measurements": "This method missed its check: for six elements, differences between mean shifts were 0.32 V off, where 0.25 was allowed and predicting no change gives 0.44. That supports a large change's direction, and not its size. The other quantities are unchecked. No measured shift was compared for In. No measured shift was compared for Po.", "limits": "There is no silicon channel, gate metal or fixed charge, and the layer was put at the interface by hand. The potentials have no explicit long-range electrostatics. PET-MAD's energies favour large dipoles more than r²SCAN's do, so it probably exaggerates differences between layers. The slab's free faces can set its gap. The melt's height is fixed by an assumed volume for each oxide, which the added thickness mostly repeats.", "note": "This is one small glass. Its step scatters from glass to glass by 0.6 to 1.2 V, depending on the layer, so only the mean of many is a prediction. A state's shares are as the DFT code divides it among the atoms, and another division would give other shares.", "zero_of_the_shifts": "The blank only adds HfO₂ to HfO₂, which should shift nothing, yet its vacuum step lies 0.26 ± 0.05 V from that of the stack with no layer, for an unknown cause. So the zero of these shifts is unsure by about that much, and those from the blank were mostly more negative than the measured ones.", "threshold_shift_of_all_cells_V": {"mean": -0.716, "standard_error": 0.068, "cells": 125, "mean_from_the_stack_with_no_layer": -0.455}, "r2SCAN": {"vacuum_step_hafnia_less_silica_eV": -1.476, "slab_gap_eV": 3.0, "highest_filled_state_shares": {"O": 0.88, "Si": 0.01, "Hf": 0.01, "Po": 0.09, "In": 0.0}, "lowest_empty_state_shares": {"O": 0.47, "Si": 0.01, "Hf": 0.02, "Po": 0.5, "In": 0.0}, "threshold_shift_V": 0.469, "largest_force_left_eV_per_angstrom": 0.101, "dopants": {"In": {"effective_coordination_number": 4.58, "oxygen_bond_angstrom": 2.116, "share_of_its_oxygens_on_Si": 0.5, "share_of_its_oxygens_on_Hf": 0.12}, "Po": {"effective_coordination_number": 4.44, "oxygen_bond_angstrom": 2.15, "share_of_its_oxygens_on_Si": 0.36, "share_of_its_oxygens_on_Hf": 0.55}}, "Si_O_Si_bridges": 39, "oxygens_on_one_Si": 19, "O_O_bonds": 0}, "structure_from_the_learned_potentials": {"cell_angstrom": [10.5, 10.5, 29.0], "elements": "O Si O Si O O O O O O Si O Si O O O O Si O Si O O O Si O O Si O O O O Si Si Si O O Si O Si O O O O O O O Si Si Si O Si O Si Si O Si O O O O Si O Si Si O O O O O O Si O O Hf O O Hf Hf Hf Hf O Hf O O Hf O Hf Hf Hf Hf O Hf O O O Hf O O Hf Hf O O O O O O O O O O O Hf Hf O O O O O Hf O Hf Hf O Hf Hf O O O Hf O O O O O O O Hf O O O O O O O O Po O O In O In Po O O Po O O O O O O O Po Po Po O O", "tags": "01110011101001001010010001100110000011100011000111010000011110111111101121121222211212222111122112211222212212121121222121121112222112111112121111111111111111111111111", "positions_angstrom": [[3.092, 1.121, 7.431], [0.683, 2.786, 15.655], [5.289, 5.821, 9.655], [4.469, 8.684, 12.854], [2.183, 6.984, 5.64], [3.866, 6.94, 7.681], [1.594, 2.208, 9.379], [2.018, 5.253, 13.34], [3.396, 1.172, 11.15], [9.058, 6.115, 8.349], [2.586, 10.277, 10.962], [5.565, 9.463, 7.273], [1.804, 0.98, 8.397], [0.684, 4.543, 9.096], [3.583, 2.873, 5.617], [0.832, 9.074, 6.279], [9.616, 2.834, 10.169], [8.568, 6.41, 6.839], [2.175, 10.207, 9.378], [7.041, 9.083, 7.835], [3.903, 4.361, 7.914], [0.006, 2.961, 18.318], [1.005, 6.893, 7.952], [4.42, 4.039, 6.4], [9.868, 6.897, 5.95], [6.113, 8.782, 12.591], [4.304, 2.342, 11.749], [9.535, 0.22, 5.271], [8.294, 2.97, 7.9], [7.964, 0.609, 12.65], [3.672, 9.162, 11.501], [8.001, 0.454, 5.803], [0.483, 0.132, 6.005], [3.167, 1.306, 5.826], [6.786, 10.088, 5.065], [8.024, 4.979, 6.216], [0.661, 3.288, 10.09], [8.762, 8.939, 14.649], [7.337, 4.978, 13.07], [7.524, 7.674, 7.081], [7.779, 2.079, 5.625], [0.487, 0.898, 7.452], [7.044, 8.877, 9.421], [7.682, 3.358, 12.83], [7.997, 10.326, 7.333], [5.934, 3.531, 6.607], [3.774, 6.914, 6.036], [8.154, 2.949, 9.531], [1.955, 3.705, 12.994], [1.179, 10.237, 11.768], [7.532, 3.424, 6.549], [1.188, 3.524, 11.578], [3.947, 5.738, 8.787], [5.308, 9.598, 5.676], [4.627, 8.132, 5.325], [0.841, 7.464, 6.428], [4.285, 0.281, 5.259], [7.358, 1.819, 10.461], [4.819, 3.378, 10.588], [5.102, 8.335, 20.08], [7.229, 1.96, 12.178], [4.343, 5.45, 5.572], [1.116, 6.072, 9.312], [5.838, 4.636, 10.595], [7.309, 4.287, 9.951], [0.223, 6.682, 10.549], [2.193, 8.729, 13.732], [2.682, 5.981, 9.769], [7.447, 6.331, 18.503], [1.712, 0.873, 5.194], [6.762, 4.767, 18.816], [3.474, 3.131, 12.862], [3.726, 3.102, 21.928], [5.627, 6.041, 16.121], [2.17, 6.585, 18.362], [8.927, 8.348, 23.882], [1.358, 8.524, 18.254], [10.224, 3.097, 23.511], [2.312, 8.35, 22.41], [4.976, 3.098, 23.512], [6.447, 10.098, 22.12], [1.338, 1.436, 18.669], [5.381, 10.002, 18.203], [8.976, 6.597, 21.925], [9.3, 10.012, 19.816], [8.926, 1.35, 23.882], [10.223, 6.597, 23.51], [10.225, 10.097, 23.511], [7.561, 1.348, 22.407], [1.129, 4.761, 18.25], [2.647, 10.205, 18.266], [3.885, 3.242, 19.868], [9.04, 8.59, 11.315], [8.976, 10.096, 21.925], [3.678, 8.35, 23.886], [2.548, 6.692, 14.523], [10.346, 1.335, 20.213], [3.677, 4.854, 23.886], [2.311, 4.851, 22.411], [3.782, 6.671, 19.68], [6.06, 5.224, 12.063], [0.868, 4.848, 23.933], [3.677, 1.351, 23.885], [8.927, 4.849, 23.883], [1.198, 6.6, 22.122], [1.264, 2.795, 14.131], [8.977, 3.098, 21.924], [6.12, 8.347, 23.93], [2.652, 1.356, 20.308], [6.449, 3.097, 22.122], [2.692, 4.912, 20.298], [4.975, 10.097, 23.512], [3.978, 10.095, 19.775], [0.171, 10.3, 18.323], [6.119, 1.347, 23.933], [6.078, 4.586, 17.3], [1.198, 3.098, 22.123], [1.198, 10.1, 22.122], [7.562, 4.848, 22.407], [7.8, 1.196, 20.122], [2.31, 1.349, 22.411], [9.157, 6.522, 19.735], [4.91, 6.949, 18.012], [7.561, 8.348, 22.407], [6.444, 8.234, 18.529], [9.617, 2.274, 15.56], [10.027, 6.054, 17.809], [3.726, 10.099, 21.927], [4.974, 6.597, 23.511], [6.447, 6.597, 22.12], [3.727, 6.601, 21.926], [10.376, 4.863, 19.986], [10.375, 8.188, 19.738], [0.869, 8.348, 23.934], [7.792, 4.872, 20.328], [5.635, 1.702, 12.415], [9.244, 3.095, 19.861], [5.28, 4.753, 19.665], [2.607, 3.181, 18.376], [0.869, 1.347, 23.935], [0.958, 4.264, 16.276], [6.119, 4.847, 23.933], [2.588, 8.42, 20.149], [6.564, 7.923, 16.27], [6.885, 5.427, 14.551], [0.172, 8.92, 13.063], [8.601, 5.83, 12.473], [7.968, 9.933, 18.208], [7.357, 9.782, 11.203], [5.079, 1.562, 19.627], [6.626, 9.361, 14.68], [9.348, 6.975, 15.902], [0.469, 10.4, 14.525], [3.756, 5.777, 15.726], [6.68, 1.2, 18.274], [0.404, 7.033, 14.606], [1.424, 1.552, 16.494], [4.506, 9.724, 14.194], [7.636, 3.319, 18.609], [7.275, 0.559, 15.686], [4.158, 7.216, 13.413], [7.845, 8.313, 20.212], [9.3, 0.231, 16.007], [2.551, 10.154, 15.281], [8.671, 6.735, 10.466], [10.163, 8.458, 16.915], [2.349, 8.408, 16.297]]}, "structure_after_r2SCAN": {"cell_angstrom": [10.5, 10.5, 29.0], "elements": "O Si O Si O O O O O O Si O Si O O O O Si O Si O O O Si O O Si O O O O Si Si Si O O Si O Si O O O O O O O Si Si Si O Si O Si Si O Si O O O O Si O Si Si O O O O O O Si O O Hf O O Hf Hf Hf Hf O Hf O O Hf O Hf Hf Hf Hf O Hf O O O Hf O O Hf Hf O O O O O O O O O O O Hf Hf O O O O O Hf O Hf Hf O Hf Hf O O O Hf O O O O O O O Hf O O O O O O O O Po O O In O In Po O O Po O O O O O O O Po Po Po O O", "tags": "01110011101001001010010001100110000011100011000111010000011110111111101121121222211212222111122112211222212212121121222121121112222112111112121111111111111111111111111", "positions_angstrom": [[3.092, 1.121, 7.431], [0.756, 2.851, 15.514], [5.303, 5.846, 9.641], [4.614, 8.701, 12.707], [2.183, 6.984, 5.64], [3.866, 6.94, 7.681], [1.606, 2.166, 9.426], [2.233, 5.28, 13.213], [3.637, 1.097, 10.975], [9.058, 6.115, 8.349], [2.722, 10.255, 10.85], [5.565, 9.463, 7.273], [1.804, 0.98, 8.397], [0.722, 4.517, 8.966], [3.583, 2.873, 5.617], [0.832, 9.074, 6.279], [9.638, 2.879, 10.154], [8.568, 6.41, 6.839], [2.206, 10.168, 9.304], [7.041, 9.083, 7.835], [3.903, 4.361, 7.914], [0.208, 3.071, 18.106], [1.005, 6.893, 7.952], [4.42, 4.039, 6.4], [9.868, 6.897, 5.95], [6.252, 8.831, 12.414], [4.39, 2.321, 11.674], [9.535, 0.22, 5.271], [8.294, 2.97, 7.9], [8.057, 0.654, 12.642], [3.773, 9.09, 11.354], [8.001, 0.454, 5.803], [0.483, 0.132, 6.005], [3.167, 1.306, 5.826], [6.786, 10.088, 5.065], [8.024, 4.979, 6.216], [0.681, 3.313, 10.022], [8.904, 8.973, 14.395], [7.453, 5.014, 12.989], [7.524, 7.674, 7.081], [7.779, 2.079, 5.625], [0.487, 0.898, 7.452], [7.078, 8.87, 9.412], [7.83, 3.404, 12.772], [7.997, 10.326, 7.333], [5.934, 3.531, 6.607], [3.774, 6.914, 6.036], [8.178, 2.97, 9.518], [2.003, 3.745, 12.871], [1.362, 10.305, 11.725], [7.532, 3.424, 6.549], [1.226, 3.685, 11.463], [3.947, 5.738, 8.787], [5.308, 9.598, 5.676], [4.627, 8.132, 5.325], [0.841, 7.464, 6.428], [4.285, 0.281, 5.259], [7.411, 1.817, 10.451], [4.869, 3.402, 10.547], [5.259, 8.454, 19.834], [7.319, 2.004, 12.179], [4.343, 5.45, 5.572], [1.131, 6.039, 9.28], [5.873, 4.664, 10.567], [7.339, 4.306, 9.93], [0.24, 6.631, 10.518], [2.349, 8.72, 13.578], [2.686, 5.956, 9.774], [7.617, 6.409, 18.212], [1.712, 0.873, 5.194], [6.931, 4.852, 18.585], [3.452, 3.006, 12.766], [3.892, 3.214, 21.667], [5.748, 6.112, 15.967], [2.323, 6.698, 18.136], [9.092, 8.461, 23.622], [1.529, 8.628, 18.035], [10.389, 3.21, 23.25], [2.478, 8.462, 22.149], [5.141, 3.21, 23.251], [6.613, 10.21, 21.859], [1.527, 1.535, 18.419], [5.585, 10.127, 17.964], [9.142, 6.709, 21.664], [9.469, 10.135, 19.561], [9.092, 1.463, 23.621], [10.389, 6.709, 23.249], [10.39, 10.209, 23.25], [7.726, 1.46, 22.146], [1.336, 4.852, 18.05], [2.836, 10.315, 18.014], [4.073, 3.35, 19.619], [9.192, 8.688, 11.153], [9.141, 10.209, 21.664], [3.843, 8.463, 23.625], [2.709, 6.724, 14.402], [10.528, 1.427, 19.959], [3.843, 4.967, 23.626], [2.477, 4.963, 22.15], [3.934, 6.784, 19.453], [6.127, 5.221, 12.041], [1.034, 4.96, 23.672], [3.843, 1.463, 23.624], [9.093, 4.962, 23.622], [1.364, 6.712, 21.861], [1.181, 2.878, 13.943], [9.143, 3.21, 21.663], [6.286, 8.459, 23.67], [2.834, 1.471, 20.048], [6.614, 3.21, 21.861], [2.849, 5.013, 20.022], [5.14, 10.209, 23.251], [4.163, 10.224, 19.523], [0.34, 10.409, 18.044], [6.285, 1.46, 23.672], [6.171, 4.619, 17.109], [1.364, 3.21, 21.862], [1.364, 10.212, 21.862], [7.727, 4.96, 22.146], [7.971, 1.323, 19.849], [2.476, 1.461, 22.15], [9.317, 6.624, 19.49], [5.082, 7.041, 17.802], [7.726, 8.461, 22.146], [6.6, 8.35, 18.281], [9.705, 2.295, 15.553], [10.193, 6.12, 17.569], [3.892, 10.211, 21.666], [5.14, 6.709, 23.25], [6.613, 6.71, 21.859], [3.893, 6.713, 21.666], [10.549, 4.982, 19.755], [10.526, 8.297, 19.484], [1.035, 8.46, 23.674], [7.965, 4.982, 20.07], [5.728, 1.808, 12.436], [9.421, 3.196, 19.617], [5.471, 4.858, 19.47], [2.802, 3.278, 18.118], [1.035, 1.459, 23.674], [1.089, 4.344, 16.078], [6.285, 4.959, 23.672], [2.747, 8.544, 19.888], [6.734, 8.005, 16.071], [7.067, 5.471, 14.474], [0.319, 8.926, 12.927], [8.671, 5.896, 12.361], [8.174, 10.106, 17.936], [7.516, 9.89, 11.099], [5.262, 1.688, 19.346], [6.774, 9.429, 14.474], [9.51, 6.974, 15.738], [0.618, 10.413, 14.352], [3.872, 5.808, 15.637], [6.841, 1.342, 17.998], [0.573, 7.04, 14.474], [1.616, 1.635, 16.263], [4.629, 9.803, 13.998], [7.844, 3.433, 18.338], [7.39, 0.599, 15.532], [4.382, 7.253, 13.364], [8.002, 8.424, 19.928], [9.41, 0.208, 15.84], [2.684, 10.212, 15.053], [8.718, 6.812, 10.402], [10.272, 8.52, 16.692], [2.511, 8.509, 16.113]]}, "run_times": ["melt and quench of 2 cells with the learned potential PET-MAD, 64 runs (167 atoms): 2,156 to 4,934 s each on 4 vCPUs (AMD EPYC, Intel Xeon).", "r²SCAN relaxation, 125 runs (167 atoms): 555 to 2,486 s each on 16 vCPUs (AMD EPYC, Intel Xeon).", "HSE06 single point, 4 runs (167 atoms): 668 to 1,699 s each on 16 vCPUs (AMD EPYC, Intel Xeon)."]}